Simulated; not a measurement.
{"compound": "Tl(C12H28NP2S2)", "formula": "C12H28NP2S2Tl", "g_per_mol": 516.8, "ligands_with_charges_guessed_from_their_bond_lengths": {"C12H28NP2S2": "CC(C)P(=S)(N=P([S-])(C(C)C)C(C)C)C(C)C, bound by 2 S"}, "crystal": "The start is a measured structure (at 173 K, Ritch and Chivers, 2010, doi:10.1039/b920388e; COD 7024709). As it's used here, it's in P-1 and is made of molecules, with 2 C12H28NP2S2Tl in a primitive cell.", "method": "Plane-wave PAW DFT in VASP 6.6.1, at 520 eV, without spin–orbit coupling. rev-vdW-DF2 relaxed the crystal, with its cell and in its starting symmetry unless a mode at Γ proved clearly unstable, and the free molecule. r²SCAN-D4, r²SCAN+rVV10 and, in all but the dearest crystals, PBE0-D4 are single points on those structures. The compound is taken to stay this crystal and to evaporate whole: melting, other crystal forms, the loss of a ligand and decomposition weren't calculated, so a value doesn't show that it can be sublimed. Each molecule is in a cube that keeps it over 9 Å from its images, with a dipole correction. The crystal's k-mesh is 2×2×2 for its energies, in a primitive cell of 8.3×9.1×13.3 Å. PBE0's exact exchange is cut off at 7 Å in both phases. No larger or smaller molecule was tried in the vapour. Every method shares rev-vdW-DF2's harmonic vibrations. The crystal has no thermal expansion or disorder, which overstates the entropy of sublimation and the pressure. The gas is ideal, with one conformer and any mirror image. Above its melting point the real pressure is the liquid's, which is lower. The vibrations come from finite differences, of 0.007 Å in the gas and 0.007 Å in the crystal, in a cell of 184 atoms at one k-point, with Phonopy and no dipole–dipole correction. Imaginary modes count as real, and none as under 8 cm⁻¹. By our own approximation, each group that can turn has a weak further spring, so that its entropy tends to a free rotor's and doesn't grow without limit.", "known_errors": ["In a check against measurements, rev-vdW-DF2 met our marks for enthalpies and temperatures, but missed our mark for changes between like compounds. They're mostly halides, carbonyls, cyclopentadienyls and β-diketonates, with no amide or alkoxide. Some vibrations, single points and gases' shapes were redone after its first scores.", "On 69 measured crystals the enthalpy's mean error was 13% in rev-vdW-DF2, 13% in r²SCAN-D4, 19% in r²SCAN+rVV10 and 11% in PBE0-D4, with biases of +8%, +3%, +17% and +3%. Part of that is the measurements', as two of one compound differ by 13% on average, in the 39 that have several. In rev-vdW-DF2 the change between 92 like pairs was off by 14 kJ/mol (81% of its mean size), with the right sign in 40 of the 53 changes of 10 kJ/mol or more.", "On 29, the kelvins at which a measured pressure is reached were off by 8%, 12%, 8% and 12%, in that order of methods, and the pressures by a mean 1.0, 1.6, 1.0 and 1.7 powers of ten. For the 16 metal-organics, hypothetical packings included, log10 of the calculated pressure over the measured one averaged +1.2, +1.9, +0.1 and +2.4, and 9 M(acac)3's entropies of sublimation were 12 to 20% too high, which r²SCAN+rVV10's high enthalpies offset.", "Hypothetical packings were off by 24% in 25 enthalpies and 15% in 6 temperatures, in rev-vdW-DF2. The worst temperature, ZrBr4's, was off by -44%.", "A second DFT program, our DFT code, repeated 44 early crystals' static energies on the same structures. It differed by a mean 1.5% in r²SCAN+rVV10, but was always lower in rev-vdW-DF2: by 4 to 7% for compounds with carbon, and by up to 18% for halides.", "In small crystals, 680 eV (six tested) or finer grids (five) moved the static energies by 0.6% at most. Another 3 Å on the least vacuum and the mesh's least repeat (eleven) moved them by up to 0.3%, or 2% in SbI3. A larger cell for the vibrations moved six crystals' entropies by up to 1.6%, and their lowest optical modes by up to 7%, but in 39 whose first cell had forces of over 0.04 eV/Å it moved the entropy by up to 6%, and in 17 of those a low mode by 10 to 58%. ", "For a random 30 early molecules of over 35 atoms, a longer search of the gas's shapes, from another seed, gained at most 0.6 kJ/mol (0.3% of the static energy). "], "spin": {"net_unpaired_electrons": "0", "about": "No other spin of the crystal's own molecule was calculated."}, "sublimation": [{"change": "Tl(C12H28NP2S2), crystal → Tl(C12H28NP2S2), gas", "static_energy_kJ_per_mol": {"rev-vdW-DF2": 149.9, "r²SCAN-D4": 139.3, "r²SCAN+rVV10": 156.3, "PBE0-D4": 140.8, "range": "17.0 kJ/mol, 12% of their mean size"}, "enthalpy_at_298_K_kJ_per_mol": {"rev-vdW-DF2": 146.5, "r²SCAN-D4": 135.9, "r²SCAN+rVV10": 152.9, "PBE0-D4": 137.4, "range": "17.0 kJ/mol, 12% of their mean size"}, "entropy_at_298_K_and_1_bar_J_per_mol_K": 249, "zero_point_change_kJ_per_mol": -2.3}], "vapour_pressure_over_the_crystal": {"°C": [25, 150, 200, 250], "log10_Pa": {"r²SCAN-D4": [-5.8, 1.2, 2.9, 4.3], "r²SCAN+rVV10": [-8.8, -0.9, 1.1, 2.6], "PBE0-D4": [-6.1, 1.0, 2.8, 4.2]}, "K_at_which_it_is_133_Pa_(1_Torr)": {"rev-vdW-DF2": 484, "r²SCAN-D4": 448, "r²SCAN+rVV10": 506, "PBE0-D4": 453, "range": "58 K, 12% of their mean size"}}, "parts_of_the_first_static_energy_kJ_per_mol": {"parting_the_rigid_molecules_in_rev-vdW-DF2": 167.1, "their_relaxing_in_the_gas_in_rev-vdW-DF2": -17.2, "the_D4_term_of_r²SCAN-D4": 83.2, "the_D4_term_of_PBE0-D4": 143.3}, "in_rev-vdW-DF2": {"mean_bonds_Å": {"measured": {"Tl–S": 2.921}, "relaxed_crystal": {"Tl–S": 2.961}, "gas": {"Tl–S": 2.811}}, "crystal": {"density_g_per_cm3": 1.931, "short_contacts_between_molecules_Å": {"C···C": 3.38, "C···H": 2.82, "S···H": 2.94, "Tl···S": 3.16}, "lowest_optical_modes_at_Γ_cm-1": "25 29 40 41 44 47 53 64 65 65 66 70", "space_group": "P-1", "hall_symbol": "-P 1", "cell_Å_and_degrees": [8.272, 9.141, 13.254, 108.772, 98.505, 104.643], "fractional_sites": "Tl 0.2823 0.5425 0.5464; S 0.3357 0.5036 0.3246; S 0.9704 0.2496 0.4498; P 0.1556 0.3128 0.1990; P 0.0060 0.0912 0.3124; N 0.0591 0.1510 0.2172; C 0.8919 0.4472 0.2268; C 0.8740 0.2676 0.0326; C 0.4017 0.1804 0.1231; C 0.3321 0.3820 0.0458; C 0.3413 0.1281 0.4142; C 0.1725 0.8536 0.2679; C 0.6598 0.9817 0.2011; C 0.7422 0.8350 0.3211; C 0.9937 0.3928 0.1426; C 0.2601 0.2454 0.0861; C 0.1626 0.0002 0.3609; C 0.8008 0.9215 0.2452; H 0.7971 0.4977 0.1947; H 0.9775 0.5409 0.3050; H 0.8205 0.3420 0.2439; H 0.7756 0.3164 0.0026; H 0.8059 0.1540 0.0416; H 0.9436 0.2357 0.9684; H 0.4601 0.1348 0.0546; H 0.3507 0.0801 0.1502; H 0.5046 0.2783 0.1918; H 0.4226 0.4902 0.1149; H 0.2304 0.4197 0.0075; H 0.4034 0.3410 0.9840; H 0.4345 0.0717 0.4406; H 0.3416 0.2291 0.4873; H 0.3872 0.1795 0.3550; H 0.2573 0.7954 0.3013; H 0.2260 0.8924 0.2059; H 0.0457 0.7597 0.2262; H 0.5395 0.8783 0.1576; H 0.6969 0.0406 0.1438; H 0.6313 0.0700 0.2695; H 0.6242 0.7297 0.2761; H 0.7105 0.9191 0.3900; H 0.8402 0.7908 0.3563; H 0.0708 0.5008 0.1304; H 0.1559 0.1436 0.0195; H 0.1132 0.9592 0.4237; H 0.8309 0.8375 0.1749"}, "gas": {"Tl(C12H28NP2S2)": {"search": "The learned potential OrbMol-v2 relaxed 48 shaken starts, with any groups turned, and no other isomer tried. DFT relaxed the shape that it has in the crystal's start, and the potential's lowest. The second ended lower, by 4.5 kJ/mol.", "ligand_atoms_at_bonding_distance": "Tl has 2 S", "dipole_D": 1.95, "symmetry_within_0.3_Å": {"symmetry_number": 1, "is_chiral": true}, "lowest_modes_cm-1": "18 35 49 59 72 77 81 89 93 101 123 137", "structure_Å": "Tl -0.774 -0.877 -1.900; S -1.796 1.195 -0.304; S 1.485 -1.521 -0.349; P -0.299 1.807 0.924; P 1.254 -0.718 1.503; N 0.602 0.728 1.680; C 0.074 4.247 -0.451; C 1.445 2.265 -1.205; C -0.017 3.465 3.157; C -2.053 1.966 3.075; C -1.125 -2.058 2.001; C 0.316 -1.530 4.014; C 3.782 0.417 1.494; C 3.630 -1.954 2.375; C 0.797 2.971 -0.012; C -1.078 2.819 2.259; C 0.305 -1.927 2.534; C 2.931 -0.597 2.265; H 0.760 4.881 -1.036; H -0.288 4.844 0.399; H -0.789 3.999 -1.090; H 2.209 2.919 -1.656; H 0.687 2.054 -1.978; H 1.923 1.315 -0.924; H 0.639 4.156 2.608; H 0.612 2.690 3.622; H -0.507 4.037 3.961; H -1.514 1.169 3.610; H -2.816 1.500 2.435; H -2.562 2.594 3.823; H -1.648 -1.089 2.022; H -1.692 -2.771 2.621; H -1.132 -2.429 0.965; H -0.308 -2.229 4.594; H -0.095 -0.517 4.149; H 1.327 -1.548 4.447; H 3.284 1.396 1.437; H 3.974 0.063 0.469; H 4.752 0.552 1.998; H 4.626 -1.827 2.828; H 3.763 -2.403 1.378; H 3.068 -2.667 2.998; H 1.588 3.221 0.721; H -1.651 3.600 1.727; H 0.826 -2.892 2.400; H 2.732 -0.192 3.274"}}}, "doubts": ["Some of these results are doubtful; see the notes after them."], "notes_on_the_results": {"doubts": ["One k-point may be too few for the crystal's vibrations (its gap is 3.3 eV, and their cell has forces of up to 0.09 eV/Å), so the entropy and its lowest modes are less sure."]}, "run_times": ["r²SCAN single point on a molecule, to choose its spin, in VASP (46 atoms): 71 s on 16 vCPUs (AMD EPYC).", "rev-vdW-DF2 relaxation of a crystal and its cell in VASP (92 atoms): 547 s on 16 vCPUs (AMD EPYC).", "rev-vdW-DF2 force constants of a crystal by finite differences in VASP, 4 runs (184 atoms): 5,026 to 6,386 s each on 16 vCPUs (AMD EPYC).", "phonons and free energies from the force constants, in Phonopy (92 atoms): 3 s on 4 vCPUs (AMD EPYC).", "single points on a crystal, up to r²SCAN+rVV10, in VASP (92 atoms): 397 s on 16 vCPUs (AMD EPYC).", "single points on a crystal, up to PBE0, in VASP (92 atoms): 6,678 s on 16 vCPUs (AMD EPYC).", "rev-vdW-DF2 single point on a molecule in its crystal's shape, in VASP (46 atoms): 104 s on 16 vCPUs (AMD EPYC).", "a search of a molecule's shapes, with the learned potential OrbMol-v2 (46 atoms): 157 s on 8 vCPUs (AMD EPYC).", "rev-vdW-DF2 relaxation of a molecule in VASP, 2 runs (46 atoms): 362 to 427 s each on 16 vCPUs (AMD EPYC).", "rev-vdW-DF2 force constants of a molecule by finite differences in VASP, 7 runs (46 atoms): 1,639 to 3,269 s each on 16 vCPUs (AMD EPYC, Intel Xeon).", "single points on a molecule, up to r²SCAN+rVV10, in VASP (46 atoms): 595 s on 16 vCPUs (AMD EPYC).", "single points on a molecule, up to PBE0, in VASP (46 atoms): 474 s on 16 vCPUs (AMD EPYC)."]}